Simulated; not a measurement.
{"formula": "MnSi4P4", "space_group": "P1", "property": "phonon spectrum", "method": {"name": "harmonic phonons by finite displacements in r²SCAN", "program": "Our DFT code for the forces and phonopy 4.13 for the interpolation, with our own scripts for the force constants and sums", "known_error": "In our tests of r²SCAN, 11 of 136 crystals with a measured structure had an imaginary mode, and in 7 crystals whose lowest mode was at 20i to 73i cm⁻¹, VASP's lay within 9 cm⁻¹ of it."}, "notes": ["The force constants are from frozen waves at 8 distinct wavevectors, on a superlattice that is at least 9 Å across.", "The electrons are smeared by 0.15 eV, which weakens any anomaly that comes from the Fermi surface.", "The zone's boundary is listed only where a wave doubles the cell.", "The k-points can move a metal's low modes far: in our tests a denser mesh raised one by half in one metal, and made a large imaginary one real in another.", "The spectrum is that of this magnetic state, and weak moments that the real metal lacks could hide an instability.", "The dispersion's lines are in the reciprocal axes of the conventional cell, and run from Γ up to the wave that doubles the primitive cell. A point with * is interpolated, which is least sure for the lowest branches, and can make a real mode imaginary. On a superlattice under 10 Å across, a low mode with * can be off by half or more, as one was in our test of HfVGe.", "A negative frequency is an imaginary one.", "Wavevectors q are in the reciprocal axes of the conventional cell.", "The remaining notes are on the crystal's structure and ground state.", "r²SCAN can give a metal moments that are too large, or that the real one lacks, and can choose the wrong order."], "caution": "Some of these results are doubtful; see the notes after them.", "structure": {"cell": {"a": 4.923, "b": 5.604, "c": 6.11, "alpha": 85.63, "beta": 68.17, "gamma": 70.49}, "sites": [["Mn", "1a", 0, 0, 0], ["Si", "1a", 0.2377, 0.3352, 0.4303], ["Si", "1a", 0.3497, 0.593, 0.8815], ["Si", "1a", 0.6796, 0.7691, 0.2158], ["Si", "1a", 0.8438, 0.966, 0.6919], ["P", "1a", 0.1593, 0.0081, 0.3102], ["P", "1a", 0.3332, 0.2175, 0.7633], ["P", "1a", 0.6282, 0.3987, 0.1169], ["P", "1a", 0.7643, 0.6363, 0.561]], "relaxed_in": "r²SCAN", "starting_structure": "a calculated one from the Alexandria database"}, "values": {"has_imaginary_modes": true, "most_imaginary_frequency_cm-1": -165, "most_imaginary_at": "q = (1/2, 1/2, 1/2)", "highest_frequency_cm-1": 511, "optical_frequencies_at_gamma_cm-1": [197, 206, 216, 217, 232, 241, 247, 268, 302, 325, 340, 347, 373, 379, 393, 407, 414, 418, 430, 435, 464, 481, 498, 509], "frequencies_at_zone_boundary_cm-1": {"q = (1/2, 1/2, 1/2)": [-165, 139, 142, 157, 174, 178, 184, 207, 216, 236, 245, 270, 308, 328, 337, 357, 382, 401, 405, 417, 419, 428, 439, 464, 480, 497, 506], "q = (0, 1/2, 0)": [-131, 130, 142, 155, 164, 189, 195, 200, 225, 239, 244, 256, 317, 332, 345, 362, 383, 386, 404, 415, 418, 423, 440, 453, 476, 498, 507], "q = (0, 1/2, 1/2)": [-99, 160, 165, 172, 175, 180, 189, 205, 208, 221, 231, 269, 281, 314, 339, 370, 388, 396, 402, 419, 426, 429, 431, 458, 477, 496, 508], "q = (1/2, 1/2, 0)": [-90, 135, 142, 147, 172, 179, 190, 197, 202, 247, 254, 264, 315, 342, 360, 368, 378, 398, 407, 409, 423, 428, 438, 467, 479, 494, 506], "q = (1/2, 0, 1/2)": [91, 146, 152, 162, 174, 182, 188, 197, 216, 235, 257, 265, 297, 331, 350, 356, 389, 396, 406, 415, 423, 426, 435, 458, 479, 498, 508], "q = (1/2, 0, 0)": [101, 140, 147, 150, 160, 180, 191, 194, 233, 239, 250, 264, 323, 325, 345, 360, 373, 394, 413, 418, 423, 432, 435, 459, 476, 497, 511], "q = (0, 0, 1/2)": [126, 130, 146, 151, 183, 185, 208, 212, 230, 235, 260, 267, 319, 340, 352, 357, 387, 394, 402, 410, 424, 427, 440, 463, 479, 500, 508]}, "dispersion_cm-1": {"(ζ, 0, 0)": {"ζ = 0": [0, 0, 0, 197, 206, 216, 217, 232, 241, 247, 268, 302, 325, 340, 347, 373, 379, 393, 407, 414, 418, 430, 435, 464, 481, 498, 509], "ζ = 1/24*": [-11, 19, 28, 196, 205, 214, 216, 232, 242, 247, 267, 303, 325, 339, 347, 372, 380, 393, 406, 414, 419, 430, 436, 464, 481, 498, 509], "ζ = 1/4*": [76, 105, 122, 165, 179, 188, 209, 210, 238, 247, 259, 285, 324, 333, 346, 364, 387, 393, 403, 408, 426, 431, 438, 460, 479, 498, 510], "ζ = 1/2": [101, 140, 147, 150, 160, 180, 191, 194, 233, 239, 250, 264, 323, 325, 345, 360, 373, 394, 413, 418, 423, 432, 435, 459, 476, 497, 511]}, "(0, ζ, 0)": {"ζ = 0": [0, 0, 0, 197, 206, 216, 217, 232, 241, 247, 268, 302, 325, 340, 347, 373, 379, 393, 407, 414, 418, 430, 435, 464, 481, 498, 509], "ζ = 1/4*": [-53, 78, 92, 156, 187, 193, 206, 223, 238, 245, 263, 293, 314, 336, 351, 359, 379, 390, 405, 413, 416, 429, 439, 460, 478, 498, 507], "ζ = 1/2": [-131, 130, 142, 155, 164, 189, 195, 200, 225, 239, 244, 256, 317, 332, 345, 362, 383, 386, 404, 415, 418, 423, 440, 453, 476, 498, 507]}, "(0, 0, ζ)": {"ζ = 0": [0, 0, 0, 197, 206, 216, 217, 232, 241, 247, 268, 302, 325, 340, 347, 373, 379, 393, 407, 414, 418, 430, 435, 464, 481, 498, 509], "ζ = 1/4*": [67, 82, 104, 175, 187, 203, 210, 227, 236, 256, 266, 285, 320, 339, 349, 364, 385, 393, 405, 412, 420, 428, 439, 463, 480, 499, 508], "ζ = 1/2": [126, 130, 146, 151, 183, 185, 208, 212, 230, 235, 260, 267, 319, 340, 352, 357, 387, 394, 402, 410, 424, 427, 440, 463, 479, 500, 508]}}, "density_of_states": {"bin_width_cm-1": 40, "percent_of_modes": [0, 1, 3, 7, 12, 11, 7, 5, 8, 11, 17, 8, 8], "percent_imaginary": 1.7}, "mean_frequency_cm-1": null, "zero_point_energy_meV_per_atom": null, "vibrational_entropy_J_per_K_mol_atoms": null, "isochoric_heat_capacity_J_per_K_mol_atoms": null}, "ground_state": {"method": "r²SCAN", "program": "our DFT code", "energy_above_hull_meV_per_atom": 33, "magnetic_order": "ferromagnetic"}, "notes_on_the_results": {"notes": ["The imaginary modes weren't calculated again with more k-points, although too few can make one where the bands are steep.", "There are imaginary modes at 4 of the 8 wavevectors that were calculated. The lowest calculated mode is 165i cm⁻¹ at q = (1/2, 1/2, 1/2). It has 51% of its kinetic energy on Si and 41% on P. Si moves furthest. So in r²SCAN the crystal would distort at 0 K, but that functional can invent such a mode in a magnetic metal. In our test it gave a stable ferromagnet (hcp Co) a mode of about 250i cm⁻¹ in two codes, where PBEsol has a real one at 266 cm⁻¹.", "The sums over the modes don't count as values, since they need every mode to be real. With every imaginary mode, which is 1.7% of all, taken as a real one of the same size, the sums over the zone give a mean frequency of 312 cm⁻¹, a zero-point energy of 58.0 meV per atom, and at 298 K an entropy of 19.9 and a heat capacity of 20.4 J/(K·mol of atoms). The lowest gap in the spectrum runs from 444 to 453 cm⁻¹.", "The forces are those of its calculated ferromagnetic order at 0 K."]}, "run_times": {"this_property": ["Our DFT code, r²SCAN single point, 244 runs (spin-polarised): from 34 s (9 atoms, 576 k-points) to 1.9 min (18 atoms, 288 k-points) on 16 vCPUs (AMD EPYC), summing to 5.0 h.", "phonopy, phonon spectrum and thermal properties from given force constants (9 atoms): 2 s on 4 vCPUs (Intel Xeon).", "phonopy, phonon density of states from given force constants (9 atoms): 1 s on 4 vCPUs (Intel Xeon).", "phonopy, phonon dispersion from given force constants (9 atoms): 1 s on 4 vCPUs (Intel Xeon).", "Together these used 81 vCPU-hours."]}}